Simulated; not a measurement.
{"material": "As in Ti", "family": "solutes and basal stacking faults in ruthenium and titanium", "design": {"metal": "Ti", "solute": "As"}, "subject": "A solute's effect on the basal stacking fault I₂ of an hcp metal", "method": "The DFT code: r²SCAN with PAW at 420 eV and Gaussian smearing of 0.2 eV, extrapolated to none. Periodic stacks of six basal layers of four atoms, with and without the intrinsic fault I₂, have their atoms relaxed in a fixed cell, on a mesh of 17×17×6 k-points in Ru and 15×15×6 in Ti. A solute's volume comes from the stress in a crystal of 96 atoms, which the learned potential PET-OMat (for Ru) or PET-MAD (for Ti) relaxes first. V, Cr, Mn, Fe and Co are given a starting spin. If that potential finds that a rattle lowers any stack with the solute, all four start from its rattled minima, on a coarser mesh.", "check_against_measurements": {"summary": "No measured slope was found for any hcp metal, so the checks are on others. Five solutes' slopes in Cu and Ag were off by 60% of their size, and the ratio between two pure fcc metals' faults by about 30%. A sixth slope, of Mg in Al (Kritzinger 1967), whose measured change is within its own error, was missed by 36 mJ/m² for each at.%. The one hcp metal with a measured fault, Co, came out with the wrong sign (−75 mJ/m², against 27, Korner 1983), and so isn't offered.", "properties": {"slope of the stacking-fault energy": {"bar": "unchecked", "least_change_taken_as_resolved": "20 mJ/m² per at.%"}}}, "limits": "All is at 0 K. The solute takes the place of a metal atom and lies at random, so it doesn't gather at the fault, and whether it would dissolve or precipitate isn't tested. Each solute has six images of itself two bond lengths away in its layer, with their spins parallel, and the slope is that between 0 and 4.2 at.%. A solute with spin starts from one state in each cell, and no lower one is sought.", "values": [{"property": "volume that one dissolved atom adds", "value": -5.699, "unit": "Å³"}, {"property": "stacking-fault energy of the pure metal", "value": 349.498, "unit": "mJ/m²"}, {"property": "slope of the stacking-fault energy", "value": -34.323, "unit": "mJ/m² per at.%"}], "report": "Ti is hcp here, with a = 2.935 Å, c = 4.637 Å and a bulk modulus of 118 GPa.\nIn the grain, As (in place of one Ti, 12 neighbours at 2.83–2.89 Å and the next at 4.17) changes the volume by -5.70 Å³, or -33% of one Ti atom's. The learned potential PET-MAD relaxed that cell, and r²SCAN relaxed it further.\nAt 0 K, the intrinsic stacking fault of pure Ti costs 349.5 mJ/m². With As as a quarter of the first, second or third layer from the fault, it costs 111.9, 188.7 or 318.9. Their mean, 206.5, stands for a random solution of 4.2 at.%, at that solution's own volume, so each at.% changes the fault's energy by -34.32 mJ/m².", "cells": [{"cell": "clean grain", "k_mesh": [5, 5, 4], "energy_eV": -240419.26746947475, "stress_GPa": [[-0.0823, -0.0, 0.0], [-0.0, -0.0823, 0.0], [0.0, 0.0, -0.0944]], "total_site_moment_bohr_magnetons": 0.0, "start_made_by": "the ideal lattice", "start_angstrom": {"symbols": ["Ti", "Ti", "Ti", "Ti", "Ti", "Ti", "Ti", "Ti", "Ti", "Ti", "Ti", "Ti", "Ti", "Ti", "Ti", "Ti", "Ti", "Ti", "Ti", "Ti", "Ti", "Ti", "Ti", "Ti", "Ti", "Ti", "Ti", "Ti", "Ti", "Ti", "Ti", "Ti", "Ti", "Ti", "Ti", "Ti", "Ti", "Ti", "Ti", "Ti", "Ti", "Ti", "Ti", "Ti", "Ti", "Ti", "Ti", "Ti", "Ti", "Ti", "Ti", "Ti", "Ti", "Ti", "Ti", "Ti", "Ti", "Ti", "Ti", "Ti", "Ti", "Ti", "Ti", "Ti", "Ti", "Ti", "Ti", "Ti", "Ti", "Ti", "Ti", "Ti", "Ti", "Ti", "Ti", "Ti", "Ti", "Ti", "Ti", "Ti", "Ti", "Ti", "Ti", "Ti", "Ti", "Ti", "Ti", "Ti", "Ti", "Ti", "Ti", "Ti", "Ti", "Ti", "Ti", "Ti"], "cell": [[11.7404, 0.0, 0.0], [-5.8702, 10.167485, 0.0], [0.0, 0.0, 13.9107]], "positions": [[0.0, 0.0, 0.0], [0.0, 1.694581, 2.31845], [0.0, 0.0, 4.6369], [0.0, 1.694581, 6.95535], [0.0, 0.0, 9.2738], [0.0, 1.694581, 11.59225], [-1.46755, 2.541871, 0.0], [-1.46755, 4.236452, 2.31845], [-1.46755, 2.541871, 4.6369], [-1.46755, 4.236452, 6.95535], [-1.46755, 2.541871, 9.2738], [-1.46755, 4.236452, 11.59225], [-2.9351, 5.083742, 0.0], [-2.9351, 6.778323, 2.31845], [-2.9351, 5.083742, 4.6369], [-2.9351, 6.778323, 6.95535], [-2.9351, 5.083742, 9.2738], [-2.9351, 6.778323, 11.59225], [-4.40265, 7.625613, 0.0], [-4.40265, 9.320194, 2.31845], [-4.40265, 7.625613, 4.6369], [-4.40265, 9.320194, 6.95535], [-4.40265, 7.625613, 9.2738], [-4.40265, 9.320194, 11.59225], [2.9351, 0.0, 0.0], [2.9351, 1.694581, 2.31845], [2.9351, 0.0, 4.6369], [2.9351, 1.694581, 6.95535], [2.9351, 0.0, 9.2738], [2.9351, 1.694581, 11.59225], [1.46755, 2.541871, 0.0], [1.46755, 4.236452, 2.31845], [1.46755, 2.541871, 4.6369], [1.46755, 4.236452, 6.95535], [1.46755, 2.541871, 9.2738], [1.46755, 4.236452, 11.59225], [0.0, 5.083742, 0.0], [0.0, 6.778323, 2.31845], [0.0, 5.083742, 4.6369], [0.0, 6.778323, 6.95535], [0.0, 5.083742, 9.2738], [0.0, 6.778323, 11.59225], [-1.46755, 7.625613, 0.0], [-1.46755, 9.320194, 2.31845], [-1.46755, 7.625613, 4.6369], [-1.46755, 9.320194, 6.95535], [-1.46755, 7.625613, 9.2738], [-1.46755, 9.320194, 11.59225], [5.8702, 0.0, 0.0], [5.8702, 1.694581, 2.31845], [5.8702, 0.0, 4.6369], [5.8702, 1.694581, 6.95535], [5.8702, 0.0, 9.2738], [5.8702, 1.694581, 11.59225], [4.40265, 2.541871, 0.0], [4.40265, 4.236452, 2.31845], [4.40265, 2.541871, 4.6369], [4.40265, 4.236452, 6.95535], [4.40265, 2.541871, 9.2738], [4.40265, 4.236452, 11.59225], [2.9351, 5.083742, 0.0], [2.9351, 6.778323, 2.31845], [2.9351, 5.083742, 4.6369], [2.9351, 6.778323, 6.95535], [2.9351, 5.083742, 9.2738], [2.9351, 6.778323, 11.59225], [1.46755, 7.625613, 0.0], [1.46755, 9.320194, 2.31845], [1.46755, 7.625613, 4.6369], [1.46755, 9.320194, 6.95535], [1.46755, 7.625613, 9.2738], [1.46755, 9.320194, 11.59225], [8.8053, 0.0, 0.0], [8.8053, 1.694581, 2.31845], [8.8053, 0.0, 4.6369], [8.8053, 1.694581, 6.95535], [8.8053, 0.0, 9.2738], [8.8053, 1.694581, 11.59225], [7.33775, 2.541871, 0.0], [7.33775, 4.236452, 2.31845], [7.33775, 2.541871, 4.6369], [7.33775, 4.236452, 6.95535], [7.33775, 2.541871, 9.2738], [7.33775, 4.236452, 11.59225], [5.8702, 5.083742, 0.0], [5.8702, 6.778323, 2.31845], [5.8702, 5.083742, 4.6369], [5.8702, 6.778323, 6.95535], [5.8702, 5.083742, 9.2738], [5.8702, 6.778323, 11.59225], [4.40265, 7.625613, 0.0], [4.40265, 9.320194, 2.31845], [4.40265, 7.625613, 4.6369], [4.40265, 9.320194, 6.95535], [4.40265, 7.625613, 9.2738], [4.40265, 9.320194, 11.59225]]}, "relaxed_by_dft_angstrom": {"symbols": ["Ti", "Ti", "Ti", "Ti", "Ti", "Ti", "Ti", "Ti", "Ti", "Ti", "Ti", "Ti", "Ti", "Ti", "Ti", "Ti", "Ti", "Ti", "Ti", "Ti", "Ti", "Ti", "Ti", "Ti", "Ti", "Ti", "Ti", "Ti", "Ti", "Ti", "Ti", "Ti", "Ti", "Ti", "Ti", "Ti", "Ti", "Ti", "Ti", "Ti", "Ti", "Ti", "Ti", "Ti", "Ti", "Ti", "Ti", "Ti", "Ti", "Ti", "Ti", "Ti", "Ti", "Ti", "Ti", "Ti", "Ti", "Ti", "Ti", "Ti", "Ti", "Ti", "Ti", "Ti", "Ti", "Ti", "Ti", "Ti", "Ti", "Ti", "Ti", "Ti", "Ti", "Ti", "Ti", "Ti", "Ti", "Ti", "Ti", "Ti", "Ti", "Ti", "Ti", "Ti", "Ti", "Ti", "Ti", "Ti", "Ti", "Ti", "Ti", "Ti", "Ti", "Ti", "Ti", "Ti"], "cell": [[11.7404, 0.0, 0.0], [-5.8702, 10.167485, 0.0], [0.0, 0.0, 13.9107]], "positions": [[-0.0, -0.0, -0.0], [0.0, 1.694581, 2.31845], [-0.0, -0.0, 4.6369], [0.0, 1.694581, 6.95535], [-0.0, -0.0, 9.2738], [0.0, 1.694581, 11.59225], [-1.46755, 2.541871, -0.0], [-1.46755, 4.236452, 2.31845], [-1.46755, 2.541871, 4.6369], [-1.46755, 4.236452, 6.95535], [-1.46755, 2.541871, 9.2738], [-1.46755, 4.236452, 11.59225], [-2.9351, 5.083742, -0.0], [-2.9351, 6.778323, 2.31845], [-2.9351, 5.083742, 4.6369], [-2.9351, 6.778323, 6.95535], [-2.9351, 5.083742, 9.2738], [-2.9351, 6.778323, 11.59225], [-4.40265, 7.625613, -0.0], [-4.40265, 9.320194, 2.31845], [-4.40265, 7.625613, 4.6369], [-4.40265, 9.320194, 6.95535], [-4.40265, 7.625613, 9.2738], [-4.40265, 9.320194, 11.59225], [2.9351, -0.0, -0.0], [2.9351, 1.694581, 2.31845], [2.9351, -0.0, 4.6369], [2.9351, 1.694581, 6.95535], [2.9351, -0.0, 9.2738], [2.9351, 1.694581, 11.59225], [1.46755, 2.541871, -0.0], [1.46755, 4.236452, 2.31845], [1.46755, 2.541871, 4.6369], [1.46755, 4.236452, 6.95535], [1.46755, 2.541871, 9.2738], [1.46755, 4.236452, 11.59225], [-0.0, 5.083742, -0.0], [-0.0, 6.778323, 2.31845], [-0.0, 5.083742, 4.6369], [-0.0, 6.778323, 6.95535], [-0.0, 5.083742, 9.2738], [-0.0, 6.778323, 11.59225], [-1.46755, 7.625613, -0.0], [-1.46755, 9.320194, 2.31845], [-1.46755, 7.625613, 4.6369], [-1.46755, 9.320194, 6.95535], [-1.46755, 7.625613, 9.2738], [-1.46755, 9.320194, 11.59225], [5.8702, -0.0, -0.0], [5.8702, 1.694581, 2.31845], [5.8702, -0.0, 4.6369], [5.8702, 1.694581, 6.95535], [5.8702, -0.0, 9.2738], [5.8702, 1.694581, 11.59225], [4.40265, 2.541871, -0.0], [4.40265, 4.236452, 2.31845], [4.40265, 2.541871, 4.6369], [4.40265, 4.236452, 6.95535], [4.40265, 2.541871, 9.2738], [4.40265, 4.236452, 11.59225], [2.9351, 5.083742, -0.0], [2.9351, 6.778323, 2.31845], [2.9351, 5.083742, 4.6369], [2.9351, 6.778323, 6.95535], [2.9351, 5.083742, 9.2738], [2.9351, 6.778323, 11.59225], [1.46755, 7.625613, -0.0], [1.46755, 9.320194, 2.31845], [1.46755, 7.625613, 4.6369], [1.46755, 9.320194, 6.95535], [1.46755, 7.625613, 9.2738], [1.46755, 9.320194, 11.59225], [8.8053, -0.0, -0.0], [8.8053, 1.694581, 2.31845], [8.8053, -0.0, 4.6369], [8.8053, 1.694581, 6.95535], [8.8053, -0.0, 9.2738], [8.8053, 1.694581, 11.59225], [7.33775, 2.541871, -0.0], [7.33775, 4.236452, 2.31845], [7.33775, 2.541871, 4.6369], [7.33775, 4.236452, 6.95535], [7.33775, 2.541871, 9.2738], [7.33775, 4.236452, 11.59225], [5.8702, 5.083742, -0.0], [5.8702, 6.778323, 2.31845], [5.8702, 5.083742, 4.6369], [5.8702, 6.778323, 6.95535], [5.8702, 5.083742, 9.2738], [5.8702, 6.778323, 11.59225], [4.40265, 7.625613, -0.0], [4.40265, 9.320194, 2.31845], [4.40265, 7.625613, 4.6369], [4.40265, 9.320194, 6.95535], [4.40265, 7.625613, 9.2738], [4.40265, 9.320194, 11.59225]]}}, {"cell": "grain with one As", "site": "in place of one Ti, 12 neighbours at 2.83–2.89 Å and the next at 4.17", "energy_from_the_grain_eV": 0.0, "k_mesh": [5, 5, 4], "energy_eV": -242781.21519564994, "stress_GPa": [[0.3487, -0.0, -0.0], [-0.0, 0.3487, -0.0], [-0.0, -0.0, 0.2535]], "total_site_moment_bohr_magnetons": 0.0, "start_made_by": "relaxation in the learned potential PET-MAD", "start_angstrom": {"symbols": ["As", "Ti", "Ti", "Ti", "Ti", "Ti", "Ti", "Ti", "Ti", "Ti", "Ti", "Ti", "Ti", "Ti", "Ti", "Ti", "Ti", "Ti", "Ti", "Ti", "Ti", "Ti", "Ti", "Ti", "Ti", "Ti", "Ti", "Ti", "Ti", "Ti", "Ti", "Ti", "Ti", "Ti", "Ti", "Ti", "Ti", "Ti", "Ti", "Ti", "Ti", "Ti", "Ti", "Ti", "Ti", "Ti", "Ti", "Ti", "Ti", "Ti", "Ti", "Ti", "Ti", "Ti", "Ti", "Ti", "Ti", "Ti", "Ti", "Ti", "Ti", "Ti", "Ti", "Ti", "Ti", "Ti", "Ti", "Ti", "Ti", "Ti", "Ti", "Ti", "Ti", "Ti", "Ti", "Ti", "Ti", "Ti", "Ti", "Ti", "Ti", "Ti", "Ti", "Ti", "Ti", "Ti", "Ti", "Ti", "Ti", "Ti", "Ti", "Ti", "Ti", "Ti", "Ti", "Ti"], "cell": [[11.7404, 0.0, 0.0], [-5.8702, 10.167485, 0.0], [0.0, 0.0, 13.9107]], "positions": [[0.000944, 0.003896, 0.004883], [0.000944, 1.663212, 2.288201], [0.000944, 0.003896, 4.594324], [0.000944, 1.692488, 6.960233], [0.000944, 0.003896, 9.326143], [0.000944, 1.663212, 11.632265], [-1.488145, 2.497378, 0.004883], [-1.460484, 4.222111, 2.314729], [-1.455007, 2.545117, 4.636105], [-1.465474, 4.24084, 6.960233], [-1.455007, 2.545117, 9.284362], [-1.460484, 4.222111, 11.605737], [-2.926169, 5.09225, 0.004883], [-2.946889, 6.79664, 2.314729], [-2.935998, 5.086575, 4.633459], [-2.933164, 6.782954, 6.960233], [-2.935998, 5.086575, 9.287007], [-2.946889, 6.79664, 11.605737], [-4.454382, 7.635051, 0.004883], [-4.432246, 9.341723, 2.288201], [-4.39647, 7.639881, 4.636105], [-4.406892, 9.327085, 6.960233], [-4.39647, 7.639881, 9.284362], [-4.432246, 9.341723, 11.632265], [2.904907, 0.046744, 0.004883], [2.967096, 1.716405, 2.356468], [2.929681, -0.005824, 4.636105], [2.932147, 1.696227, 6.960233], [2.929681, -0.005824, 9.284362], [2.967096, 1.716405, 11.563998], [1.490033, 2.497378, 0.004883], [1.462372, 4.222111, 2.314729], [1.456895, 2.545117, 4.636105], [1.467362, 4.24084, 6.960233], [1.456895, 2.545117, 9.284362], [1.462372, 4.222111, 11.605737], [0.000944, 5.048909, 0.004883], [0.000944, 6.782219, 2.296811], [0.000944, 5.093702, 4.634031], [0.000944, 6.782219, 6.960233], [0.000944, 5.093702, 9.286435], [0.000944, 6.782219, 11.623655], [-1.500147, 7.648875, 0.004883], [-1.485461, 9.327907, 2.314729], [-1.461355, 7.626478, 4.634031], [-1.466746, 9.322865, 6.960233], [-1.461355, 7.626478, 9.286435], [-1.485461, 9.327907, 11.605737], [5.871144, -0.005327, 0.004883], [5.871144, 1.701001, 2.318638], [5.871144, 0.006024, 4.633459], [5.871144, 1.693952, 6.960233], [5.871144, 0.006024, 9.287007], [5.871144, 1.701001, 11.601829], [4.386364, 2.53582, 0.004883], [4.40578, 4.239086, 2.318638], [4.407943, 2.548278, 4.652216], [4.399675, 4.242611, 6.960233], [4.407943, 2.548278, 9.26825], [4.40578, 4.239086, 11.601829], [2.928057, 5.09225, 0.004883], [2.948777, 6.79664, 2.314729], [2.937887, 5.086575, 4.633459], [2.935052, 6.782954, 6.960233], [2.937887, 5.086575, 9.287007], [2.948777, 6.79664, 11.605737], [1.502035, 7.648875, 0.004883], [1.487349, 9.327907, 2.314729], [1.463243, 7.626478, 4.634031], [1.468635, 9.322865, 6.960233], [1.463243, 7.626478, 9.286435], [1.487349, 9.327907, 11.605737], [8.837381, 0.046744, 0.004883], [8.775192, 1.716405, 2.356468], [8.812607, -0.005824, 4.636105], [8.810142, 1.696227, 6.960233], [8.812607, -0.005824, 9.284362], [8.775192, 1.716405, 11.563998], [7.355924, 2.53582, 0.004883], [7.336508, 4.239086, 2.318638], [7.334345, 2.548278, 4.652216], [7.342613, 4.242611, 6.960233], [7.334345, 2.548278, 9.26825], [7.336508, 4.239086, 11.601829], [5.871144, 5.107534, 0.004883], [5.871144, 6.746364, 2.356468], [5.871144, 5.082617, 4.652216], [5.871144, 6.78672, 6.960233], [5.871144, 5.082617, 9.26825], [5.871144, 6.746364, 11.563998], [4.45627, 7.635051, 0.004883], [4.434134, 9.341723, 2.288201], [4.398358, 7.639881, 4.636105], [4.40878, 9.327085, 6.960233], [4.398358, 7.639881, 9.284362], [4.434134, 9.341723, 11.632265]]}, "relaxed_by_dft_angstrom": {"symbols": ["As", "Ti", "Ti", "Ti", "Ti", "Ti", "Ti", "Ti", "Ti", "Ti", "Ti", "Ti", "Ti", "Ti", "Ti", "Ti", "Ti", "Ti", "Ti", "Ti", "Ti", "Ti", "Ti", "Ti", "Ti", "Ti", "Ti", "Ti", "Ti", "Ti", "Ti", "Ti", "Ti", "Ti", "Ti", "Ti", "Ti", "Ti", "Ti", "Ti", "Ti", "Ti", "Ti", "Ti", "Ti", "Ti", "Ti", "Ti", "Ti", "Ti", "Ti", "Ti", "Ti", "Ti", "Ti", "Ti", "Ti", "Ti", "Ti", "Ti", "Ti", "Ti", "Ti", "Ti", "Ti", "Ti", "Ti", "Ti", "Ti", "Ti", "Ti", "Ti", "Ti", "Ti", "Ti", "Ti", "Ti", "Ti", "Ti", "Ti", "Ti", "Ti", "Ti", "Ti", "Ti", "Ti", "Ti", "Ti", "Ti", "Ti", "Ti", "Ti", "Ti", "Ti", "Ti", "Ti"], "cell": [[11.7404, 0.0, 0.0], [-5.8702, 10.167485, 0.0], [0.0, 0.0, 13.9107]], "positions": [[0.000944, 0.003896, 0.004883], [0.000944, 1.653484, 2.301245], [0.000944, 0.003896, 4.622831], [0.000944, 1.702428, 6.960233], [0.000944, 0.003896, 9.297635], [0.000944, 1.653484, 11.619221], [-1.473908, 2.487575, 0.004883], [-1.461125, 4.222064, 2.314358], [-1.453416, 2.544839, 4.630321], [-1.471415, 4.242667, 6.960233], [-1.453416, 2.544839, 9.290145], [-1.461125, 4.222064, 11.606108], [-2.935464, 5.086883, 0.004883], [-2.94725, 6.796108, 2.314358], [-2.935565, 5.086825, 4.629703], [-2.934553, 6.776896, 6.960233], [-2.935565, 5.086825, 9.290763], [-2.94725, 6.796108, 11.606108], [-4.455753, 7.652282, 0.004883], [-4.440671, 9.346587, 2.301245], [-4.395915, 7.641397, 4.630321], [-4.398284, 9.322115, 6.960233], [-4.395915, 7.641397, 9.290145], [-4.440671, 9.346587, 11.619221], [2.889299, 0.039316, 0.004883], [2.982138, 1.725089, 2.353637], [2.928645, -0.007063, 4.630321], [2.920151, 1.689301, 6.960233], [2.928645, -0.007063, 9.290145], [2.982138, 1.725089, 11.56683], [1.475796, 2.487575, 0.004883], [1.463013, 4.222064, 2.314358], [1.455304, 2.544839, 4.630321], [1.473303, 4.242667, 6.960233], [1.455304, 2.544839, 9.290145], [1.463013, 4.222064, 11.606108], [0.000944, 5.068888, 0.004883], [0.000944, 6.782219, 2.300833], [0.000944, 5.093945, 4.637269], [0.000944, 6.782219, 6.960233], [0.000944, 5.093945, 9.283197], [0.000944, 6.782219, 11.619633], [-1.482844, 7.638885, 0.004883], [-1.485181, 9.328487, 2.314358], [-1.461145, 7.626357, 4.637269], [-1.462194, 9.327096, 6.960233], [-1.461145, 7.626357, 9.283197], [-1.485181, 9.328487, 11.606108], [5.871144, 0.005407, 0.004883], [5.871144, 1.712613, 2.326505], [5.871144, 0.005523, 4.629703], [5.871144, 1.689733, 6.960233], [5.871144, 0.005523, 9.290763], [5.871144, 1.712613, 11.593962], [4.407587, 2.548073, 0.004883], [4.415836, 4.23328, 2.326505], [4.408955, 2.548863, 4.657399], [4.396021, 4.24472, 6.960233], [4.408955, 2.548863, 9.263067], [4.415836, 4.23328, 11.593962], [2.937353, 5.086883, 0.004883], [2.949139, 6.796108, 2.314358], [2.937453, 5.086825, 4.629703], [2.936441, 6.776896, 6.960233], [2.937453, 5.086825, 9.290763], [2.949139, 6.796108, 11.606108], [1.484732, 7.638885, 0.004883], [1.487069, 9.328487, 2.314358], [1.463033, 7.626357, 4.637269], [1.464082, 9.327096, 6.960233], [1.463033, 7.626357, 9.283197], [1.487069, 9.328487, 11.606108], [8.852989, 0.039316, 0.004883], [8.76015, 1.725089, 2.353637], [8.813643, -0.007063, 4.630321], [8.822137, 1.689301, 6.960233], [8.813643, -0.007063, 9.290145], [8.76015, 1.725089, 11.56683], [7.334701, 2.548073, 0.004883], [7.326452, 4.23328, 2.326505], [7.333333, 2.548863, 4.657399], [7.346267, 4.24472, 6.960233], [7.333333, 2.548863, 9.263067], [7.326452, 4.23328, 11.593962], [5.871144, 5.083028, 0.004883], [5.871144, 6.728995, 2.353637], [5.871144, 5.081448, 4.657399], [5.871144, 6.800571, 6.960233], [5.871144, 5.081448, 9.263067], [5.871144, 6.728995, 11.56683], [4.457641, 7.652282, 0.004883], [4.442559, 9.346587, 2.301245], [4.397803, 7.641397, 4.630321], [4.400172, 9.322115, 6.960233], [4.397803, 7.641397, 9.290145], [4.442559, 9.346587, 11.619221]]}}, {"cell": "close-packed stack, pure, with no fault", "k_mesh": [15, 15, 6], "energy_eV": -60104.81700104462, "stress_GPa": [[-0.0911, -0.0, 0.0], [-0.0, -0.0911, 0.0], [0.0, 0.0, -0.0926]], "total_site_moment_bohr_magnetons": 0.0, "start_made_by": "the ideal lattice", "start_angstrom": {"symbols": ["Ti", "Ti", "Ti", "Ti", "Ti", "Ti", "Ti", "Ti", "Ti", "Ti", "Ti", "Ti", "Ti", "Ti", "Ti", "Ti", "Ti", "Ti", "Ti", "Ti", "Ti", "Ti", "Ti", "Ti"], "cell": [[5.87, 0.0, 0.0], [2.935, 5.083569, 0.0], [0.0, 0.0, 13.911]], "positions": [[0.0, 0.0, 0.0], [7.3375, 4.236308, 2.3185], [1.4675, 2.541785, 0.0], [5.87, 1.694523, 2.3185], [2.935, 0.0, 0.0], [4.4025, 4.236308, 2.3185], [4.4025, 2.541785, 0.0], [2.935, 1.694523, 2.3185], [0.0, 0.0, 4.637], [7.3375, 4.236308, 6.9555], [1.4675, 2.541785, 4.637], [5.87, 1.694523, 6.9555], [2.935, 0.0, 4.637], [4.4025, 4.236308, 6.9555], [4.4025, 2.541785, 4.637], [2.935, 1.694523, 6.9555], [0.0, 0.0, 9.274], [7.3375, 4.236308, 11.5925], [1.4675, 2.541785, 9.274], [5.87, 1.694523, 11.5925], [2.935, 0.0, 9.274], [4.4025, 4.236308, 11.5925], [4.4025, 2.541785, 9.274], [2.935, 1.694523, 11.5925]]}, "relaxed_by_dft_angstrom": {"symbols": ["Ti", "Ti", "Ti", "Ti", "Ti", "Ti", "Ti", "Ti", "Ti", "Ti", "Ti", "Ti", "Ti", "Ti", "Ti", "Ti", "Ti", "Ti", "Ti", "Ti", "Ti", "Ti", "Ti", "Ti"], "cell": [[5.87, 0.0, 0.0], [2.935, 5.083569, 0.0], [0.0, 0.0, 13.911]], "positions": [[-0.0, 0.0, 0.0], [7.3375, 4.236308, 2.3185], [1.4675, 2.541785, 0.0], [5.87, 1.694523, 2.3185], [2.935, 0.0, 0.0], [4.4025, 4.236308, 2.3185], [4.4025, 2.541785, 0.0], [2.935, 1.694523, 2.3185], [-0.0, 0.0, 4.637], [7.3375, 4.236308, 6.9555], [1.4675, 2.541785, 4.637], [5.87, 1.694523, 6.9555], [2.935, 0.0, 4.637], [4.4025, 4.236308, 6.9555], [4.4025, 2.541785, 4.637], [2.935, 1.694523, 6.9555], [-0.0, 0.0, 9.274], [7.3375, 4.236308, 11.5925], [1.4675, 2.541785, 9.274], [5.87, 1.694523, 11.5925], [2.935, 0.0, 9.274], [4.4025, 4.236308, 11.5925], [4.4025, 2.541785, 9.274], [2.935, 1.694523, 11.5925]]}}, {"cell": "close-packed stack, pure, with a fault", "k_mesh": [15, 15, 6], "energy_eV": -60104.166062664975, "stress_GPa": [[0.0061, 0.0, -0.0003], [0.0, 0.0061, 0.0002], [-0.0003, 0.0002, -1.2946]], "total_site_moment_bohr_magnetons": 0.0, "start_made_by": "the ideal lattice", "start_angstrom": {"symbols": ["Ti", "Ti", "Ti", "Ti", "Ti", "Ti", "Ti", "Ti", "Ti", "Ti", "Ti", "Ti", "Ti", "Ti", "Ti", "Ti", "Ti", "Ti", "Ti", "Ti", "Ti", "Ti", "Ti", "Ti"], "cell": [[5.87, 0.0, 0.0], [2.935, 5.083569, 0.0], [-1.4675, 0.847262, 13.911]], "positions": [[0.0, 0.0, 0.0], [7.3375, 4.236308, 2.3185], [1.4675, 2.541785, 0.0], [5.87, 1.694523, 2.3185], [2.935, 0.0, 0.0], [4.4025, 4.236308, 2.3185], [4.4025, 2.541785, 0.0], [2.935, 1.694523, 2.3185], [2.935, 5.083569, 4.637], [1.4675, 4.236308, 6.9555], [1.4675, 2.541785, 4.637], [-0.0, 1.694523, 6.9555], [5.87, 5.083569, 4.637], [4.4025, 4.236308, 6.9555], [4.4025, 2.541785, 4.637], [2.935, 1.694523, 6.9555], [2.935, 5.083569, 9.274], [1.4675, 4.236308, 11.5925], [1.4675, 2.541785, 9.274], [-0.0, 1.694523, 11.5925], [5.87, 5.083569, 9.274], [4.4025, 4.236308, 11.5925], [4.4025, 2.541785, 9.274], [2.935, 1.694523, 11.5925]]}, "relaxed_by_dft_angstrom": {"symbols": ["Ti", "Ti", "Ti", "Ti", "Ti", "Ti", "Ti", "Ti", "Ti", "Ti", "Ti", "Ti", "Ti", "Ti", "Ti", "Ti", "Ti", "Ti", "Ti", "Ti", "Ti", "Ti", "Ti", "Ti"], "cell": [[5.87, 0.0, 0.0], [2.935, 5.083569, 0.0], [-1.4675, 0.847262, 13.911]], "positions": [[0.000113, -6.5e-05, 0.008602], [7.337815, 4.236126, 2.331054], [1.467613, 2.541719, 0.008602], [5.870315, 1.694342, 2.331054], [2.935113, -6.5e-05, 0.008602], [4.402815, 4.236126, 2.331054], [4.402613, 2.541719, 0.008602], [2.935315, 1.694342, 2.331054], [2.935317, 5.083386, 4.650367], [1.467183, 4.236491, 6.942133], [1.467817, 2.541601, 4.650367], [-0.000317, 1.694707, 6.942133], [5.870317, 5.083386, 4.650367], [4.402183, 4.236491, 6.942133], [4.402817, 2.541601, 4.650367], [2.934683, 1.694707, 6.942133], [2.934685, 5.083751, 9.261446], [1.467387, 4.236373, 11.583898], [1.467185, 2.541966, 9.261446], [-0.000113, 1.694589, 11.583898], [5.869685, 5.083751, 9.261446], [4.402387, 4.236373, 11.583898], [4.402185, 2.541966, 9.261446], [2.934887, 1.694589, 11.583898]]}}, {"cell": "close-packed stack, one As, with no fault", "k_mesh": [15, 15, 6], "energy_eV": -62466.74727033095, "stress_GPa": [[0.1494, -0.0, -0.0], [-0.0, 0.1494, -0.0], [-0.0, -0.0, -0.4203]], "total_site_moment_bohr_magnetons": 0.0, "start_made_by": "the ideal lattice", "start_angstrom": {"symbols": ["As", "Ti", "Ti", "Ti", "Ti", "Ti", "Ti", "Ti", "Ti", "Ti", "Ti", "Ti", "Ti", "Ti", "Ti", "Ti", "Ti", "Ti", "Ti", "Ti", "Ti", "Ti", "Ti", "Ti"], "cell": [[5.844, 0.0, 0.0], [2.922, 5.061052, 0.0], [0.0, 0.0, 13.848]], "positions": [[0.0, 0.0, 0.0], [7.305, 4.217544, 2.308], [1.461, 2.530526, 0.0], [5.844, 1.687017, 2.308], [2.922, 0.0, 0.0], [4.383, 4.217544, 2.308], [4.383, 2.530526, 0.0], [2.922, 1.687017, 2.308], [0.0, 0.0, 4.616], [7.305, 4.217544, 6.924], [1.461, 2.530526, 4.616], [5.844, 1.687017, 6.924], [2.922, 0.0, 4.616], [4.383, 4.217544, 6.924], [4.383, 2.530526, 4.616], [2.922, 1.687017, 6.924], [0.0, 0.0, 9.232], [7.305, 4.217544, 11.54], [1.461, 2.530526, 9.232], [5.844, 1.687017, 11.54], [2.922, 0.0, 9.232], [4.383, 4.217544, 11.54], [4.383, 2.530526, 9.232], [2.922, 1.687017, 11.54]]}, "relaxed_by_dft_angstrom": {"symbols": ["As", "Ti", "Ti", "Ti", "Ti", "Ti", "Ti", "Ti", "Ti", "Ti", "Ti", "Ti", "Ti", "Ti", "Ti", "Ti", "Ti", "Ti", "Ti", "Ti", "Ti", "Ti", "Ti", "Ti"], "cell": [[5.844, 0.0, 0.0], [2.922, 5.061052, 0.0], [0.0, 0.0, 13.848]], "positions": [[-0.0, 0.0, -0.0], [7.315938, 4.223858, 2.262614], [1.502034, 2.506835, -0.0], [5.844, 1.674387, 2.262614], [2.922, 0.047383, -0.0], [4.372062, 4.223858, 2.262614], [4.341966, 2.506835, -0.0], [2.922, 1.687017, 2.404787], [-0.0, 0.0, 4.545959], [7.314682, 4.223134, 6.924], [1.439825, 2.542752, 4.607332], [5.844, 1.675837, 6.924], [2.922, -0.024451, 4.607332], [4.373318, 4.223134, 6.924], [4.404175, 2.542752, 4.607332], [2.922, 1.687017, 6.924], [-0.0, 0.0, 9.302041], [7.315938, 4.223858, 11.585386], [1.439825, 2.542752, 9.240668], [5.844, 1.674387, 11.585386], [2.922, -0.024451, 9.240668], [4.372062, 4.223858, 11.585386], [4.404175, 2.542752, 9.240668], [2.922, 1.687017, 11.443213]]}}, {"cell": "close-packed stack, one As in layer 1 from a fault", "k_mesh": [15, 15, 6], "energy_eV": -62466.5407696264, "stress_GPa": [[0.6441, 0.0206, -0.0149], [0.0206, 0.6678, 0.0086], [-0.0149, 0.0086, -1.5609]], "total_site_moment_bohr_magnetons": 0.0, "start_made_by": "the ideal lattice", "start_angstrom": {"symbols": ["As", "Ti", "Ti", "Ti", "Ti", "Ti", "Ti", "Ti", "Ti", "Ti", "Ti", "Ti", "Ti", "Ti", "Ti", "Ti", "Ti", "Ti", "Ti", "Ti", "Ti", "Ti", "Ti", "Ti"], "cell": [[5.844, 0.0, 0.0], [2.922, 5.061052, 0.0], [-1.461, 0.843509, 13.848]], "positions": [[0.0, 0.0, 0.0], [7.305, 4.217544, 2.308], [1.461, 2.530526, 0.0], [5.844, 1.687017, 2.308], [2.922, 0.0, 0.0], [4.383, 4.217544, 2.308], [4.383, 2.530526, 0.0], [2.922, 1.687017, 2.308], [2.922, 5.061052, 4.616], [1.461, 4.217544, 6.924], [1.461, 2.530526, 4.616], [0.0, 1.687017, 6.924], [5.844, 5.061052, 4.616], [4.383, 4.217544, 6.924], [4.383, 2.530526, 4.616], [2.922, 1.687017, 6.924], [2.922, 5.061052, 9.232], [1.461, 4.217544, 11.54], [1.461, 2.530526, 9.232], [-0.0, 1.687017, 11.54], [5.844, 5.061052, 9.232], [4.383, 4.217544, 11.54], [4.383, 2.530526, 9.232], [2.922, 1.687017, 11.54]]}, "relaxed_by_dft_angstrom": {"symbols": ["As", "Ti", "Ti", "Ti", "Ti", "Ti", "Ti", "Ti", "Ti", "Ti", "Ti", "Ti", "Ti", "Ti", "Ti", "Ti", "Ti", "Ti", "Ti", "Ti", "Ti", "Ti", "Ti", "Ti"], "cell": [[5.844, 0.0, 0.0], [2.922, 5.061052, 0.0], [-1.461, 0.843509, 13.848]], "positions": [[-0.000691, 0.000399, -0.026448], [7.326797, 4.228333, 2.266221], [1.475268, 2.522289, 0.026], [5.845554, 1.662746, 2.266221], [2.921507, 0.012883, 0.024654], [4.359614, 4.231045, 2.258224], [4.371596, 2.524512, 0.024654], [2.921116, 1.687528, 2.437229], [2.922629, 5.060689, 4.549249], [1.466852, 4.217879, 6.911705], [1.443034, 2.540899, 4.632342], [0.002635, 1.681782, 6.911705], [5.844016, 5.039945, 4.619218], [4.377873, 4.220503, 6.876435], [4.401287, 2.541065, 4.619218], [2.918242, 1.689187, 6.942128], [2.903073, 5.071979, 9.223547], [1.460808, 4.226864, 11.583825], [1.462078, 2.529904, 9.303598], [-0.008167, 1.682523, 11.583825], [5.866426, 5.074658, 9.230591], [4.381753, 4.218264, 11.393146], [4.38243, 2.504302, 9.230591], [2.92627, 1.684552, 11.59212]]}}, {"cell": "close-packed stack, one As in layer 2 from a fault", "k_mesh": [15, 15, 6], "energy_eV": -62466.39887811879, "stress_GPa": [[0.3165, -0.0053, 0.0022], [-0.0053, 0.3104, -0.0012], [0.0022, -0.0012, -1.2733]], "total_site_moment_bohr_magnetons": 0.0, "start_made_by": "the ideal lattice", "start_angstrom": {"symbols": ["Ti", "As", "Ti", "Ti", "Ti", "Ti", "Ti", "Ti", "Ti", "Ti", "Ti", "Ti", "Ti", "Ti", "Ti", "Ti", "Ti", "Ti", "Ti", "Ti", "Ti", "Ti", "Ti", "Ti"], "cell": [[5.844, 0.0, 0.0], [2.922, 5.061052, 0.0], [-1.461, 0.843509, 13.848]], "positions": [[0.0, 0.0, 0.0], [7.305, 4.217544, 2.308], [1.461, 2.530526, 0.0], [5.844, 1.687017, 2.308], [2.922, 0.0, 0.0], [4.383, 4.217544, 2.308], [4.383, 2.530526, 0.0], [2.922, 1.687017, 2.308], [2.922, 5.061052, 4.616], [1.461, 4.217544, 6.924], [1.461, 2.530526, 4.616], [0.0, 1.687017, 6.924], [5.844, 5.061052, 4.616], [4.383, 4.217544, 6.924], [4.383, 2.530526, 4.616], [2.922, 1.687017, 6.924], [2.922, 5.061052, 9.232], [1.461, 4.217544, 11.54], [1.461, 2.530526, 9.232], [-0.0, 1.687017, 11.54], [5.844, 5.061052, 9.232], [4.383, 4.217544, 11.54], [4.383, 2.530526, 9.232], [2.922, 1.687017, 11.54]]}, "relaxed_by_dft_angstrom": {"symbols": ["Ti", "As", "Ti", "Ti", "Ti", "Ti", "Ti", "Ti", "Ti", "Ti", "Ti", "Ti", "Ti", "Ti", "Ti", "Ti", "Ti", "Ti", "Ti", "Ti", "Ti", "Ti", "Ti", "Ti"], "cell": [[5.844, 0.0, 0.0], [2.922, 5.061052, 0.0], [-1.461, 0.843509, 13.848]], "positions": [[-0.011973, -0.006904, 0.057781], [7.30633, 4.216775, 2.291007], [1.460992, 2.544347, 0.057781], [5.80134, 1.711647, 2.331326], [2.934677, -0.007319, 0.056564], [4.384727, 4.166932, 2.328479], [4.381828, 2.531203, -0.0955], [2.966694, 1.710828, 2.328479], [2.903267, 5.0526, 4.574037], [1.462771, 4.216521, 6.840138], [1.458954, 2.550975, 4.574037], [0.019947, 1.675501, 6.917404], [5.860806, 5.051349, 4.568977], [4.379502, 4.238112, 6.901047], [4.3838, 2.530064, 4.713298], [2.902438, 1.679762, 6.901047], [2.91629, 5.067273, 9.221676], [1.438171, 4.230724, 11.534504], [1.452757, 2.532361, 9.221676], [-0.000908, 1.687542, 11.642456], [5.848025, 5.058729, 9.194094], [4.404397, 4.227176, 11.539104], [4.392812, 2.524861, 9.241483], [2.924357, 1.663671, 11.539104]]}}, {"cell": "close-packed stack, one As in layer 3 from a fault", "k_mesh": [15, 15, 6], "energy_eV": -62466.158631785875, "stress_GPa": [[0.3507, 0.001, -0.0111], [0.001, 0.3518, 0.0064], [-0.0111, 0.0064, -1.6309]], "total_site_moment_bohr_magnetons": 0.0, "start_made_by": "the ideal lattice", "start_angstrom": {"symbols": ["Ti", "Ti", "Ti", "Ti", "Ti", "Ti", "Ti", "Ti", "As", "Ti", "Ti", "Ti", "Ti", "Ti", "Ti", "Ti", "Ti", "Ti", "Ti", "Ti", "Ti", "Ti", "Ti", "Ti"], "cell": [[5.844, 0.0, 0.0], [2.922, 5.061052, 0.0], [-1.461, 0.843509, 13.848]], "positions": [[0.0, 0.0, 0.0], [7.305, 4.217544, 2.308], [1.461, 2.530526, 0.0], [5.844, 1.687017, 2.308], [2.922, 0.0, 0.0], [4.383, 4.217544, 2.308], [4.383, 2.530526, 0.0], [2.922, 1.687017, 2.308], [2.922, 5.061052, 4.616], [1.461, 4.217544, 6.924], [1.461, 2.530526, 4.616], [0.0, 1.687017, 6.924], [5.844, 5.061052, 4.616], [4.383, 4.217544, 6.924], [4.383, 2.530526, 4.616], [2.922, 1.687017, 6.924], [2.922, 5.061052, 9.232], [1.461, 4.217544, 11.54], [1.461, 2.530526, 9.232], [-0.0, 1.687017, 11.54], [5.844, 5.061052, 9.232], [4.383, 4.217544, 11.54], [4.383, 2.530526, 9.232], [2.922, 1.687017, 11.54]]}, "relaxed_by_dft_angstrom": {"symbols": ["Ti", "Ti", "Ti", "Ti", "Ti", "Ti", "Ti", "Ti", "As", "Ti", "Ti", "Ti", "Ti", "Ti", "Ti", "Ti", "Ti", "Ti", "Ti", "Ti", "Ti", "Ti", "Ti", "Ti"], "cell": [[5.844, 0.0, 0.0], [2.922, 5.061052, 0.0], [-1.461, 0.843509, 13.848]], "positions": [[0.000695, -0.000401, 0.094204], [7.3166, 4.220891, 2.366315], [1.439265, 2.543075, 0.005489], [5.846901, 1.675298, 2.366315], [2.922692, -0.026096, 0.011707], [4.371911, 4.223945, 2.368851], [4.405946, 2.542974, 0.011707], [2.919185, 1.688643, 2.219108], [2.918105, 5.063301, 4.614038], [1.474648, 4.221603, 6.868396], [1.502821, 2.506381, 4.629519], [0.003308, 1.673169, 6.868396], [5.844057, 5.108527, 4.628538], [4.369387, 4.225403, 6.860902], [4.341914, 2.506739, 4.628538], [2.918709, 1.688918, 7.013445], [2.918527, 5.063058, 9.14631], [1.468509, 4.231963, 11.534393], [1.437888, 2.54387, 9.226046], [-0.008733, 1.673305, 11.534393], [5.848545, 5.038493, 9.211919], [4.375839, 4.221678, 11.493728], [4.40481, 2.537869, 9.211919], [2.930473, 1.682126, 11.565821]]}}], "run_times": ["r²SCAN lattice constants in the DFT code (2 atoms): 86 s on 16 vCPUs (Intel Xeon).", "r²SCAN equation of state in the DFT code (2 atoms): 23 s on 16 vCPUs (Intel Xeon).", "vibrations with the learned potential PET-MAD (96 atoms): 45 s on 16 vCPUs (AMD EPYC).", "search for sites, and vibrations, with the learned potential PET-MAD (96 atoms): 63 s on 16 vCPUs (Intel Xeon).", "r²SCAN relaxation, 4 runs (24 to 96 atoms): 23 to 228 s each on 16 vCPUs (AMD EPYC).", "r²SCAN relaxation, 4 runs (24 atoms): 325 to 759 s each on 60 vCPUs (AMD EPYC).", "search for states of lower symmetry with the learned potential PET-MAD (24 atoms): 28 s on 16 vCPUs (AMD EPYC)."]}